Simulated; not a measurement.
{"formula": "BaMgGa2", "space_group": "Pnma", "property": "electric field gradients and quadrupole couplings", "method": {"name": "r²SCAN", "program": "dft", "known_error": "In our tests on 74 crystals, 83 quadrupole couplings of various elements lay typically 10% from the measured ones, and within 25% four times in five, though small ones can be far off."}, "notes": ["The gradients are for atoms at rest. Vzz is the tensor's principal value of largest size. A coupling is the size of eQVzz/h, for the isotope's tabulated quadrupole moment Q (Stone, IAEA, INDC(NDS)-0833, 2021). A site's number counts its element's sites in the structure's order."], "caution": "Some of these results are doubtful; see the notes after them.", "values": {"sites": {"Ba1": {"Vzz_1e21_V_per_m2": 5.34, "asymmetry": 0.71, "isotope": "137Ba", "quadrupole_coupling_size_MHz": 30.5, "highest_NQR_line_MHz": 16.5}, "Ba2": {"Vzz_1e21_V_per_m2": -3.63, "asymmetry": 0.16, "isotope": "137Ba", "quadrupole_coupling_size_MHz": 20.7, "highest_NQR_line_MHz": 10.4}, "Mg1": {"Vzz_1e21_V_per_m2": -0.53, "asymmetry": 0.08, "isotope": "25Mg", "quadrupole_coupling_size_MHz": 2.54, "highest_NQR_line_MHz": 0.761}, "Mg2": {"Vzz_1e21_V_per_m2": 0.81, "asymmetry": 0.35, "isotope": "25Mg", "quadrupole_coupling_size_MHz": 3.89, "highest_NQR_line_MHz": 1.14}, "Ga1": {"Vzz_1e21_V_per_m2": 3.18, "asymmetry": 0.82, "Vzz_axis": "at 87° to its shortest bond (to Ga)", "isotope": "69Ga", "quadrupole_coupling_size_MHz": 13.2, "highest_NQR_line_MHz": 7.27}, "Ga2": {"Vzz_1e21_V_per_m2": -3.1, "asymmetry": 0.52, "Vzz_axis": "at 17° to its shortest bond (to Ga)", "isotope": "69Ga", "quadrupole_coupling_size_MHz": 12.8, "highest_NQR_line_MHz": 6.69}, "Ga3": {"Vzz_1e21_V_per_m2": -3.49, "asymmetry": 0.87, "Vzz_axis": "towards a neighbouring Ga", "isotope": "69Ga", "quadrupole_coupling_size_MHz": 14.4, "highest_NQR_line_MHz": 8.07}, "Ga4": {"Vzz_1e21_V_per_m2": -1.83, "asymmetry": 0.61, "Vzz_axis": "towards a neighbouring Mg", "isotope": "69Ga", "quadrupole_coupling_size_MHz": 7.56, "highest_NQR_line_MHz": 4.01}}}, "structure": {"cell": {"a": 15.669, "b": 4.563, "c": 12.185}, "sites": [["Ba", "4c", 0.0604, 0.25, 0.2459], ["Ba", "4c", 0.2988, 0.25, 0.4811], ["Mg", "4c", 0.0579, 0.25, 0.5584], ["Mg", "4c", 0.3194, 0.25, 0.1792], ["Ga", "4c", 0.0202, 0.25, 0.9591], ["Ga", "4c", 0.1112, 0.25, 0.7848], ["Ga", "4c", 0.2725, 0.25, 0.7784], ["Ga", "4c", 0.3717, 0.25, 0.9526]], "relaxed_in": "r²SCAN", "starting_structure": "a calculated one from the Alexandria database"}, "ground_state": {"method": "r²SCAN", "program": "dft", "energy_above_hull_meV_per_atom": 30, "magnetic_order": "none"}, "notes_on_the_results": {"notes": ["At Ga4, a coarser mesh of k-points changes the gradient by 10%.", "By Löwdin's projections, Ga1's p orbital along the axis of Vzz holds 0.74 electrons, and the two across it 0.72 each on average; Ga2's p orbital along the axis of Vzz holds 0.87 electrons, and the two across it 0.91 each on average; Ga3's p orbital along the axis of Vzz holds 0.78 electrons, and the two across it 0.81 each on average. These counts move charge from anions to cations, so they compare only between sites with like neighbours, and to about 0.03 electron. In our tests an imbalance of under 0.2 electron followed the gradient poorly.", "At Ba1, Ba2, Mg1 and Mg2, a coarser mesh of k-points may change the gradient by up to a quarter, or by 0.04 × 10²¹ V/m² where it is small.", "Where the asymmetry is near 1, Vzz's sign and axis say little."]}, "run_times": {"this_property": ["r²SCAN single point with electric field gradients, 2 runs (32 atoms): 54 s (72 k-points) and 56 s (144 k-points) on 16 vCPUs (Intel Xeon).", "r²SCAN single point (32 atoms, 96 k-points): 77 s on 16 vCPUs (Intel Xeon).", "Together these used 50 vCPU-minutes."]}}